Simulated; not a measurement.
{"material": "amorphous Zr₇₆Ta₂₄ oxide", "family": "optical oxide films and glasses", "design": {"base": "Zr", "second": "Ta", "second_percent": 24, "third": null, "third_percent": 0, "fourth": null, "fourth_percent": 0}, "nominal_atomic_percent": {"O": 67.95, "Ta": 7.69, "Zr": 24.36}, "method": "One cell of this glass, which learned potentials quenched from the melt and DFT then relaxed. One cell's values scatter about the glass's. Springs kept the hot anions from pairing. So fast a quench leaves more disorder than a real glass has, and the composition may really crystallise or unmix. VASP then calculated the cells in r²SCAN+rVV10 at one k-point, without spin. A cell counts as relaxed if no force is over 0.15 eV/Å. A learned potential proposes how the ions follow a strain or a field, and directions in which it slides are pinned. That can leave one cell's modulus a fifth too high. The moduli are Voigt's averages, an upper bound. Neighbours are counted within 1.32 times the cation's usual distance to its three nearest anions, and their means are over the cations. The mean bond length averages each kind of bond's median. The formation energy is from the elements' crystals and molecules, whose runs had their own cutoff and k-meshes, with no correction. The electrons' responses are plain r²SCAN's. The spectrum is of independent electrons on a finer mesh, with the empty bands raised by HSE06's shift. Tauc's line is fitted where α is 30,000 to 200,000 per cm, and no gap is given where it ends well below the cells' lowest transitions. The index is at 633 nm, from ε∞ in a finite field, with that spectrum's dispersion.", "check_against_measurements": {"summary": "Against measurements on dense films and bulk glasses of oxides and oxynitrides, this method's mean error, and its root-mean-square error in a change, were: density 1% low and 5% (45 cases); Young's modulus 18% low and 21% (29 cases); index 1% high and 3% (34 cases); dielectric constant κ 3% low and 37% (76 cases); Tauc gap 13% low and 23% (31 cases, and 1 with no value). Over amorphous materials of all sorts, they were 1% high and 2% for 50 bond lengths, and 1% high and 13% for 53 coordination numbers. No formation energy or thermal conductivity was compared.", "properties": {"density": {"bar": "met", "least_change_taken_as_resolved": "12%"}, "Young's modulus": {"bar": "missed, with an error in a change of 21% (23% among films), against a bar of 11% and 64% for predicting no change", "least_change_taken_as_resolved": "26%"}, "refractive index": {"bar": "missed, with an error in a change of 4.1% among films, against a bar of 3.5% and 19% for predicting no change", "least_change_taken_as_resolved": "7%"}, "dielectric constant κ": {"bar": "missed, with an error in a change of 37% (45% among films), against a bar of 15% and 90% for predicting no change", "least_change_taken_as_resolved": "57%"}, "Tauc gap": {"bar": "missed, with an error in a change of 23%, against a bar of 9% and 39% for predicting no change", "least_change_taken_as_resolved": "26%"}, "mean bond length": {"bar": "missed, with an error in a change of 2.7% among films, against a bar of 2% and 22% for predicting no change", "least_change_taken_as_resolved": "4%"}, "mean coordination number": {"bar": "missed, with an error in a change of 13% (15% among films), against a bar of 10% and 69% for predicting no change", "least_change_taken_as_resolved": "17%"}}}, "known_limit": "In the comparison with measurements, five of nine films with much La or Zr had a calculated κ of 1.6 to 1.8 times the measured one, though two of LaLuO₃ had a third too little. So a rise in κ that comes from adding either may not be real.", "atoms_in_the_cell": {"O": 70, "Ta": 8, "Zr": 25}, "density_g_per_cm3": 6.219, "youngs_modulus_gpa": 121.864, "mean_coordination": 6.455, "mean_bond_length_angstrom": 2.105, "formation_energy_ev_per_atom": -3.492, "static_dielectric_constant": 21.027, "refractive_index": 2.176, "tauc_gap_ev": 4.967, "bulk_modulus_gpa": 113.303, "shear_modulus_gpa": 46.135, "electronic_dielectric_constant": 4.564, "hse06_gap_between_levels_at_gamma_ev": 4.848, "failures": [], "structure_from_the_learned_potential": {"cubic_cell_side_angstrom": 10.928, "positions_angstrom": {"O": [[3.506, 0.07, 8.562], [5.715, 6.201, 9.216], [4.148, 8.258, 9.396], [1.333, 3.418, 8.304], [9.373, 8.701, 7.873], [0.615, 6.939, 5.914], [8.901, 2.948, 4.813], [1.75, 6.467, 3.699], [8.544, 4.136, 9.014], [6.403, 8.325, 7.617], [8.211, 10.021, 0.744], [10.234, 8.585, 10.814], [9.657, 2.386, 2.287], [5.057, 6.727, 6.025], [3.551, 8.714, 6.824], [0.102, 5.717, 8.499], [0.663, 9.825, 6.477], [10.648, 3.017, 10.263], [6.625, 1.805, 4.637], [2.464, 3.391, 10.709], [3.443, 8.239, 4.336], [6.169, 9.458, 5.394], [10.387, 0.723, 5.234], [6.047, 3.497, 10.265], [0.936, 3.937, 2.323], [5.201, 10.73, 3.189], [7.223, 5.603, 4.266], [6.768, 7.865, 0.706], [9.067, 7.215, 2.34], [4.41, 1.492, 10.627], [1.049, 0.492, 8.529], [3.323, 4.742, 5.161], [2.55, 0.136, 5.705], [1.119, 1.575, 3.384], [3.426, 7.287, 1.672], [6.575, 7.968, 3.308], [6.51, 0.935, 1.47], [6.638, 3.808, 6.49], [9.82, 1.967, 7.612], [8.186, 10.849, 6.571], [0.49, 9.223, 3.81], [8.242, 1.786, 10.719], [6.359, 1.544, 8.007], [8.438, 5.246, 0.878], [4.917, 0.414, 6.345], [8.233, 10.884, 3.126], [9.941, 5.169, 3.913], [3.429, 5.63, 10.722], [2.716, 10.471, 3.206], [9.7, 10.612, 9.429], [7.901, 6.217, 6.766], [5.986, 3.43, 2.257], [6.837, 10.329, 9.389], [4.225, 2.258, 4.593], [0.742, 5.612, 10.927], [1.458, 8.868, 8.982], [0.597, 7.293, 1.866], [9.067, 7.722, 5.183], [3.764, 2.006, 2.123], [5.763, 5.596, 0.908], [4.837, 9.527, 0.904], [0.986, 3.476, 5.025], [10.545, 0.468, 0.932], [8.595, 6.888, 9.776], [3.879, 2.923, 7.957], [1.892, 0.935, 0.058], [3.053, 6.167, 7.759], [3.49, 4.54, 2.354], [9.754, 4.601, 6.659], [2.06, 9.548, 0.889]], "Ta": [[4.793, 7.242, 7.931], [8.056, 4.602, 5.695], [10.55, 3.412, 3.814], [10.231, 3.586, 8.35], [5.559, 1.838, 3.055], [8.718, 0.888, 1.32], [1.077, 0.0, 4.515], [2.277, 9.878, 7.667]], "Zr": [[6.364, 10.397, 7.36], [4.477, 3.763, 0.668], [8.431, 8.967, 9.765], [3.506, 0.108, 1.172], [6.893, 7.577, 5.408], [10.55, 7.185, 3.925], [2.051, 5.724, 1.557], [2.717, 3.372, 3.852], [2.174, 8.506, 2.689], [0.608, 10.154, 10.393], [9.981, 6.695, 0.509], [2.796, 6.577, 5.531], [2.641, 1.865, 9.15], [4.229, 10.044, 4.853], [7.294, 5.171, 10.105], [9.939, 6.88, 7.159], [10.121, 10.822, 7.479], [4.781, 7.381, 0.153], [6.382, 1.438, 10.001], [6.609, 9.572, 1.974], [8.402, 0.903, 4.831], [0.612, 2.388, 0.878], [5.118, 2.436, 6.558], [7.231, 6.259, 2.26], [1.944, 5.142, 9.215]]}}, "structure_relaxed_by_dft": {"cubic_cell_side_angstrom": 10.899, "positions_angstrom": {"O": [[3.426, 0.014, 8.492], [5.692, 6.199, 9.185], [4.09, 8.242, 9.382], [1.344, 3.386, 8.297], [9.285, 8.698, 7.905], [0.622, 6.967, 5.954], [8.772, 2.974, 4.794], [1.766, 6.46, 3.722], [8.51, 4.066, 9.0], [6.347, 8.316, 7.568], [8.22, 9.983, 0.774], [10.218, 8.511, 10.821], [9.638, 2.403, 2.25], [5.022, 6.739, 5.997], [3.422, 8.636, 6.81], [0.096, 5.66, 8.522], [0.485, 10.056, 6.322], [10.651, 2.964, 10.241], [6.559, 1.759, 4.667], [2.484, 3.366, 10.717], [3.436, 8.272, 4.322], [6.174, 9.477, 5.329], [10.375, 1.1, 4.777], [6.015, 3.481, 10.249], [0.943, 3.963, 2.397], [5.165, 10.721, 3.096], [7.2, 5.605, 4.283], [6.816, 7.849, 0.621], [9.045, 7.105, 2.373], [4.398, 1.386, 10.54], [1.002, 0.521, 8.545], [3.348, 4.725, 5.194], [2.516, 0.122, 5.663], [1.227, 1.652, 3.203], [3.427, 7.272, 1.694], [6.553, 7.913, 3.267], [6.504, 0.994, 1.409], [6.602, 3.814, 6.463], [9.78, 1.973, 7.511], [8.213, 10.807, 6.529], [0.451, 9.242, 3.774], [8.252, 1.755, 10.646], [6.378, 1.541, 7.947], [8.401, 5.194, 0.864], [4.859, 0.388, 6.374], [8.133, 10.897, 3.095], [9.964, 5.051, 4.026], [3.42, 5.612, 10.715], [2.674, 10.483, 3.18], [9.661, 10.565, 9.522], [7.859, 6.22, 6.799], [6.069, 3.502, 2.331], [6.826, 10.296, 9.355], [4.196, 2.178, 4.555], [0.754, 5.556, 0.031], [1.278, 8.868, 8.802], [0.589, 7.245, 1.9], [9.038, 7.677, 5.196], [3.85, 2.054, 2.057], [5.743, 5.598, 0.892], [4.859, 9.474, 0.877], [1.057, 3.361, 5.096], [10.557, 0.449, 0.976], [8.617, 6.811, 9.716], [3.883, 2.868, 7.96], [1.906, 0.906, 0.082], [3.051, 6.121, 7.754], [3.53, 4.563, 2.38], [9.738, 4.602, 6.684], [2.106, 9.479, 0.862]], "Ta": [[4.747, 7.235, 7.918], [8.05, 4.606, 5.696], [10.564, 3.205, 3.903], [10.216, 3.571, 8.35], [5.593, 1.863, 3.011], [8.725, 0.902, 1.305], [1.063, 0.036, 4.412], [2.178, 9.904, 7.532]], "Zr": [[6.372, 10.382, 7.322], [4.474, 3.798, 0.684], [8.373, 8.887, 9.819], [3.556, 0.109, 1.148], [6.874, 7.562, 5.401], [10.515, 7.042, 3.956], [2.054, 5.699, 1.593], [2.735, 3.385, 3.866], [2.152, 8.482, 2.687], [0.628, 10.085, 10.402], [9.968, 6.619, 0.535], [2.802, 6.584, 5.542], [2.624, 1.827, 9.143], [4.231, 10.082, 4.801], [7.277, 5.155, 10.059], [9.887, 6.878, 7.213], [10.019, 10.835, 7.614], [4.768, 7.379, 0.158], [6.376, 1.436, 9.955], [6.623, 9.526, 1.968], [8.351, 0.919, 4.819], [0.661, 2.388, 0.934], [5.099, 2.438, 6.517], [7.204, 6.158, 2.286], [1.954, 5.107, 9.205]]}}, "run_times": ["melt and quench on the learned potential PET-MAD-S 1.6 (with VASP's single points, to correct its pressure), 6 runs (100 to 103 atoms): 6,383 to 8,504 s each on 4 vCPUs (AMD EPYC).", "r²SCAN+rVV10 relaxation in VASP, 6 runs (100 to 103 atoms): 340 to 821 s each on 16 vCPUs (AMD EPYC, Intel Xeon).", "r²SCAN response to a field in VASP, 4 runs (100 to 103 atoms): 1,228 to 2,630 s each on 16 vCPUs (AMD EPYC, Intel Xeon).", "r²SCAN+rVV10 force constants in VASP, 4 runs (100 to 103 atoms): 494 to 911 s each on 16 vCPUs (AMD EPYC).", "r²SCAN+rVV10 elastic constants in VASP, 6 runs (100 to 103 atoms): 821 to 1,701 s each on 16 vCPUs (AMD EPYC).", "HSE06 levels in VASP, 4 runs (100 to 103 atoms): 215 to 351 s each on 16 vCPUs (AMD EPYC, Intel Xeon).", "r²SCAN optical spectrum in VASP, 4 runs (100 to 103 atoms): 633 to 1,221 s each on 16 vCPUs (AMD EPYC, Intel Xeon)."]}